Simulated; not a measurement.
{"reaction": "[TiMe4]2 → 2 TiMe4", "what": "Splitting the dimer of tetramethyltitanium, in the gas", "ligands": {"Me": "methyl"}, "about": "Each species is calculated as one uncharged molecule in vacuum, in its lowest form found, whatever its form in a real solid, liquid or vapour. Molecules are chosen to fill series, and some have never been made.", "series": ["Splitting the dimer of MMe4, in the gas", "Splitting the dimer of TiZ4, in the gas"], "method": {"program": "The DFT code, in Gaussian basis sets, with all electrons and scalar relativity (X2C).", "structures": "Shapes, conformers and spins were searched with the learned potential OrbMol-v2. The lowest few of each spin were then relaxed in PBE0-D3(BJ), which also gave the harmonic vibrations. That used x2c-TZVPPall on C and H, and the energies' basis on other atoms.", "energies": "Single points on those structures, each with a search for lower electronic states, in x2c-TZVPPall (quadruple zeta from K on) with added diffuse functions, and with no counterpoise correction. Open shells are unrestricted, and so is a singlet where that lowers it. Each species has the spin that is lowest in ωB97M-V, which is the main method. ωB97M(2) is a double hybrid.", "CCSD(T)": "On restricted Hartree–Fock orbitals, in x2c-TZVPPall, plus MP2's change on going to x2c-QZVPPall with added diffuse functions. Hf to Hg instead have cc-pwCVTZ-PP and cc-pwCVQZ-PP, with core potentials. The valence is correlated, with any shells just under it, and the rest is frozen. It isn't extrapolated to a complete basis.", "thermal_terms": "An ideal gas at 1 bar, of rigid rotors with PBE0-D3(BJ)'s unscaled harmonic vibrations. The entropy of modes under about 100 cm⁻¹ is damped by Grimme's formula. Only one conformer counts, so entropies and free energies of floppy molecules are rough. All the methods share these terms, and the spin–orbit shift.", "charges_and_bond_orders": "Intrinsic charges and spin populations come from the DFT code's own form of intrinsic atomic orbitals, and bond orders are Wiberg–Mayer indices in similar orbitals.", "spin_orbit_coupling": "Only degenerate radicals' first-order lowering is counted, from their PBE0 orbitals, or for a free atom from the DFT code's built-in PBE atom."}, "check_against_measurements": "This reaction counts as unchecked, as the check had too few cases like it. On 20 measured enthalpies of splitting dimers (halides of Li, Na, K, Al, Ga, In, Sn and Fe, and Al2Me6), ωB97M-V is off by a mean of 5 kJ/mol (3.1%), and passes the marks that were set beforehand.", "check_of_the_search": "Of 139 random reactions that were searched again, with 2.5 times the effort and other random starts, 0 of 263 species and 2 of 32 saddles came out over 4 kJ/mol lower. The largest fall in a barrier was 41 kJ/mol (13%). The reaction enthalpies moved by a mean of 0.1 kJ/mol (0.04%). That leaves out 1 whose repeat hadn't ended.", "doubts": ["Some of these results are doubtful; see the notes after them."], "products_less_reactants": {"enthalpy_at_298_K_kJ_per_mol": {"ωB97M-V": 2.6, "PBE0-D3(BJ)": 7.0, "r²SCAN-D4": 0.0, "ωB97M(2)": 25.8, "CCSD(T)": 35.4}, "agreement": "The 5 values leave its sign open, as at least one is within 4 kJ/mol of zero. They span 35 kJ/mol.", "its_parts_kJ_per_mol": {"ωB97M-V electronic energy": 17.2, "spin–orbit shift": 0.0, "PBE0-D3(BJ) zero-point energy": -22.7, "heating to 298 K": 8.1}, "PBE0-D3(BJ)_entropy_at_298_K_J_per_mol_K": 214, "ωB97M-V_Gibbs_energy_at_1_bar_kJ_per_mol": {"298 K": -61, "500 K": -101, "700 K": -140}, "D3(BJ)_dispersion's_part_of_PBE0's_value_kJ_per_mol": 39.0}, "ceilings_on_the_rate": {"method": "A rough ceiling, as no path was searched: the equilibrium constant, times the rate at which the two products would rejoin if every collision of hard spheres 5 Å across did so, and at most kT/h. A barrier to rejoining, a change of spin or the need to line up makes the real rate lower, perhaps by powers of ten. It's the forward rate alone, in the high-pressure limit, so a small molecule at a reactor's pressure can be far slower, and a surface far faster. The rates aren't checked against measurements, and an error of 10 kJ/mol changes one 8-fold at 300 °C. The methods share their entropies, whose error can be tenfold too, and isn't in the spread.", "200 °C": "In every method it's at the cap that kT/h sets, 10^13.0 per s, so the energies don't limit it.", "300 °C": "In every method it's at the cap that kT/h sets, 10^13.1 per s, so the energies don't limit it.", "400 °C": "In every method it's at the cap that kT/h sets, 10^13.1 per s, so the energies don't limit it."}, "species": [{"species": "[TiMe4]2", "name": "tetramethyltitanium dimer", "formula": "C8H24Ti2", "spin": "singlet", "starts_relaxed": {"by the learned potential": 56, "by DFT, until clearly higher": 4}, "in_PBE0-D3(BJ)": {"bonds_to_the_centre": [{"ligand": "Me", "count": 2, "binds": "bridging", "distances_Å": {"Ti–C": [2.242, 2.297]}, "sum_of_those_bonds'_orders": 0.88, "ligand's_intrinsic_charge_e": -0.35}, {"ligand": "Me", "count": 4, "distances_Å": {"Ti–C": 2.071}, "bond_order": 0.86, "relaxed_force_constant_N_per_m": 185, "ligand's_intrinsic_charge_e": -0.34}, {"ligand": "Me", "count": 2, "distances_Å": {"Ti–C": 2.087}, "bond_order": 0.84, "relaxed_force_constant_N_per_m": 174, "ligand's_intrinsic_charge_e": -0.34}], "angles_degrees": {"C–Ti–C": [76, 80, 94, 95, 101, 108, 113, 139, 153]}, "distance_between_the_centres_Å": 2.934, "bond_order_between_the_centres": 0.13, "centre's_charge_e": {"intrinsic": 1.36, "Bader": 1.95}, "dipole_moment_D": 1.96, "highest_filled_level_eV": -7.2, "orbital_gap_eV": 5.43, "zero_point_energy_kJ_per_mol": 735.4, "entropy_at_298_K_J_per_mol_K": 613, "strongest_harmonic_infrared_bands_[cm⁻¹,km/mol]": [[524, 65], [553, 184], [587, 102], [643, 72], [698, 105]], "atoms_Å": "Ti 0.000 0.000 0.000; C -0.993 1.835 -0.959; H -0.582 2.836 -0.823; H -1.733 1.887 -1.783; H -1.620 1.630 -0.078; C 1.692 -1.166 -0.260; H 2.431 -0.711 -0.924; H 1.431 -2.153 -0.653; H 2.149 -1.290 0.728; C -1.133 -0.851 1.514; H -2.138 -0.436 1.625; H -1.218 -1.927 1.323; H -0.588 -0.705 2.451; C -1.043 -0.810 -1.813; H -1.656 -0.579 -2.697; H -1.791 -0.833 -0.994; H -0.671 -1.825 -1.948; Ti 0.029 0.984 -2.764; C 0.942 -0.567 -3.820; H 0.210 -1.224 -4.297; H 1.545 -0.092 -4.602; H 1.596 -1.172 -3.188; C 0.974 1.514 1.056; H 1.545 1.018 1.848; H 0.270 2.210 1.520; H 1.663 2.081 0.426; C 1.770 2.073 -2.493; H 2.220 2.204 -3.483; H 2.496 1.567 -1.851; H 1.559 3.060 -2.069; C -1.058 1.887 -4.282; H -1.077 2.967 -4.097; H -2.087 1.533 -4.386; H -0.527 1.702 -5.220"}}, {"species": "TiMe4", "name": "tetramethyltitanium", "formula": "C4H12Ti", "spin": "singlet", "starts_relaxed": {"by the learned potential": 16, "by DFT, until clearly higher": 1}, "in_PBE0-D3(BJ)": {"bonds_to_the_centre": [{"ligand": "Me", "count": 4, "distances_Å": {"Ti–C": 2.063}, "bond_order": 0.9, "relaxed_force_constant_N_per_m": 195, "ligand's_intrinsic_charge_e": -0.36}], "angles_degrees": {"C–Ti–C": [109, 110]}, "centre's_charge_e": {"intrinsic": 1.45, "Bader": 1.96}, "dipole_moment_D": 0.01, "highest_filled_level_eV": -7.53, "orbital_gap_eV": 6.23, "zero_point_energy_kJ_per_mol": 356.3, "entropy_at_298_K_J_per_mol_K": 414, "strongest_harmonic_infrared_bands_[cm⁻¹,km/mol]": [[595, 367], [1141, 63], [1405, 34], [1414, 9], [3108, 55]], "atoms_Å": "Ti 0.000 0.000 0.000; C -1.450 0.609 1.335; H -1.311 0.111 2.301; H -1.393 1.692 1.488; H -2.447 0.362 0.954; C 1.651 1.224 0.182; H 1.482 2.171 -0.341; H 1.852 1.437 1.237; H 2.533 0.739 -0.251; C 0.549 -1.945 0.411; H 1.333 -1.964 1.176; H 0.932 -2.432 -0.492; H -0.311 -2.516 0.778; C -0.730 0.121 -1.926; H 0.089 0.306 -2.629; H -1.225 -0.815 -2.205; H -1.454 0.939 -2.009"}}], "notes_on_the_results": {"doubts": ["ωB97M-V's reaction energy is 33 kJ/mol below CCSD(T)'s 50 (both electronic), so the main value is unsure."], "remarks": ["The dimer is bridged by 2 Me."]}, "run_times": ["search over shapes, conformers and spins, with the learned potential OrbMol-v2, 2 runs (17 to 34 atoms): 61 to 497 s each on 4 vCPUs (AMD EPYC).", "PBE0-D3(BJ) relaxations and vibrations, in the DFT code (34 atoms): 879 s on 16 vCPUs (AMD EPYC).", "single points in four functionals, with PBE0's charges and bond orders, in the DFT code (34 atoms): 426 s on 16 vCPUs (AMD EPYC).", "PBE0-D3(BJ) relaxations and vibrations, in the DFT code (17 atoms): 216 s on 8 vCPUs (AMD EPYC).", "single points in four functionals, with PBE0's charges and bond orders, in the DFT code (17 atoms): 95 s on 8 vCPUs (AMD EPYC).", "CCSD(T) in a triple-zeta basis, and MP2 in a quadruple-zeta one, in the DFT code (34 atoms): 86 s on one H200.", "CCSD(T) in a triple-zeta basis, and MP2 in a quadruple-zeta one, in the DFT code (17 atoms): 107 s on 16 vCPUs (AMD EPYC)."]}